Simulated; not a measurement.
{"formula": "La6Fe13Sn", "space_group": "I4/mcm", "property": "magnetic moments under pressure", "method": {"name": "r²SCAN, from cells of slightly less and more volume with the shape and atoms relaxed, at 0 K", "program": "dft", "known_error": "In our tests of r²SCAN on three strongly magnetic metals, the net moment's fall with pressure was within 12% of the measured one in two of them, but three times too small in YFe₂, and in 29 crystals whose d ln m/d ln V was 1 or more, another meta-GGA found no magnetic order in half, and typically differed by a factor of two in the rest."}, "notes": ["The values leave out spin–orbit coupling.", "The remaining notes are on the crystal's structure and ground state.", "r²SCAN puts the magnetic metals Cr, Fe and Co too low in energy beside many of their compounds, so one that has been made can seem unstable, most of all where that element is among its competing phases.", "r²SCAN can give a metal moments that are too large, or that the real one lacks, and can choose the wrong order."], "caution": "The crystal's structure or ground state is in some doubt; see the notes after the results.", "structure": {"cell": {"a": 8.138, "c": 24.48}, "sites": [["La", "8f", 0, 0, 0.106], ["La", "16l", 0.1618, 0.6618, 0.1847], ["Fe", "4d", 0, 0.5, 0], ["Fe", "16k", 0.0665, 0.2088, 0], ["Fe", "16l", 0.1105, 0.6105, 0.4113], ["Fe", "16l", 0.1792, 0.6792, 0.0555], ["Sn", "4a", 0, 0, 0.25]], "relaxed_in": "r²SCAN", "starting_structure": "a calculated one from the Materials Project"}, "values": {"log_moment_slope_with_log_volume": 0.58, "hydrostatic_bulk_modulus_GPa": 63.4}, "ground_state": {"method": "r²SCAN", "program": "dft", "energy_above_hull_meV_per_atom": 29, "magnetic_order": "antiferromagnetic", "kind_of_order_is_decided_in_this_method": false}, "notes_on_the_results": {"notes": ["With 2% less and more volume (steps of 0.02 in ln V), and the shape and atoms relaxed, in the same magnetic order, the pressure changes by +1.33 and −1.21 GPa, which is a bulk modulus of 63.4 GPa. Each 1% of volume changes a by 0.25% and c by 0.50%.", "The integral of the spin density's size, which is 2.15 μB per atom, changes by −1.16% when squeezed and by +1.15% when stretched, so d ln m/d ln V is 0.58.", "The remaining notes are on the crystal's structure and ground state.", "The magnetic order is undecided, since the lowest states are too close to rank with confidence."]}, "run_times": {"this_property": ["r²SCAN relaxation in a fixed cell, 5 runs (80 atoms, 64 k-points, spin-polarised): from 8.1 min (3 steps) to 25 min (4 steps) on 16 vCPUs (Intel Xeon), summing to 70 min."]}}